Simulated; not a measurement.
{"formula": "CaFe3Si4O12", "space_group": "C2", "property": "orbital make-up of the electronic states", "method": {"name": "r²SCAN+U (U = 2.5 eV on Fe), with Löwdin's projections of the states", "program": "our DFT code", "known_error": "In our tests on eleven compounds of Cr to Ni, VASP's U, which acts on other orbitals than our DFT code's, gave the d states 1 to 9 points more of the valence edge, in one made the lowest empty state another band's, and moved the d states' centre up by up to 0.4 eV and the anion's p down by up to 0.6 in the five where those were compared, while another choice of orbitals often changes a share by 10 to 60% of itself."}, "notes": ["Our DFT code projects the states on free atoms' orbitals, made orthogonal by Löwdin's method, and our own script averages over energy, so counts and shares are approximate.", "A shell's centre is the mean energy of the middle 80% of its filled states, over all its element's atoms, and its marks are the means around their 10% and 90% points. Its count includes its share of the bonds, so a formally empty shell has one too.", "What a shell has below the lowest energy that is counted, as in the 2s bands of N, O and F, is left out, so its count can be short.", "Energies are from the valence-band top, and states are counted down to −12 eV. A shell may have gaps between its marks, so its centre is a mean and needn't be a level. Weight in a distant band can pull a mark far out, and the centre too.", "The U lowers the filled states of the shell that it acts on and raises the empty ones, so these figures depend on its size.", "The shares of the highest filled and the lowest empty state are means over any states that are degenerate with them. Those within 0.3 eV can differ, since a flatter band nearby can outweigh that state.", "The rest of the states lies in shells that aren't named, such as most elements' outer s, or in no orbital, as between the atoms. At the lowest empty state it is so large that the named shells are a poor description. Most metals' empty p shells aren't projected on, so their neighbours' counts and shares take in part of that weight.", "The empty d shell of Ca is projected on for the shares, and not for the counts.", "The d shell of Ca is wide enough to take in part of the neighbours' states, so its weight in the filled states can be too high.", "The remaining notes are on the crystal's structure and ground state.", "In our tests on oxides, the gap in r²SCAN with a U missed measured ones by 0.5 eV on average, and was about as often too wide as too narrow.", "r²SCAN+U can choose the wrong magnetic order, or give one to a crystal that really has none."], "caution": "The crystal's structure or ground state is in some doubt; see the notes after the results.", "values": {"filled_shells": {"Fe 3d": {"electrons_per_atom": 6.2, "centre_eV": -3.72, "lower_mark_eV": -6.6, "upper_mark_eV": -0.8}, "Si 3p": {"electrons_per_atom": 0.9, "centre_eV": -6.82, "lower_mark_eV": -9.2, "upper_mark_eV": -3.9}, "O 2p": {"electrons_per_atom": 5.2, "centre_eV": -5.07, "lower_mark_eV": -8.3, "upper_mark_eV": -2.8}}, "shares_within_0.3_eV_of_the_valence_band_top_percent": {"Fe 3d": 91, "O 2p": 7, "the rest": 1}, "shares_within_0.3_eV_of_the_conduction_band_bottom_percent": {"Fe 3d": 87, "O 2p": 4, "Si 3p": 1, "the rest": 8}, "shares_of_the_highest_filled_state_percent": {"Fe 3d": 92, "O 2p": 6, "the rest": 1}, "shares_of_the_lowest_empty_state_percent": {"Fe 3d": 24, "O 2p": 3, "Si 3p": 1, "Ca 3d": 1, "the rest": 71}}, "structure": {"cell": {"a": 9.795, "b": 9.069, "c": 5.246, "beta": 106.13}, "sites": [["Ca", "2a", 0, 0.0016, 0], ["Fe", "2a", 0, 0.6129, 0], ["Fe", "2b", 0, 0.4415, 0.5], ["Fe", "2b", 0, 0.7994, 0.5], ["Si", "4c", 0.2042, 0.2898, 1.0015], ["Si", "4c", 0.2087, 0.1099, 0.51], ["O", "4c", 0.1185, 0.4378, 0.8825], ["O", "4c", 0.1195, 0.615, 0.4034], ["O", "4c", 0.1249, 0.7958, 0.9086], ["O", "4c", 0.138, 0.954, 0.4193], ["O", "4c", 0.1473, 0.221, 0.2477], ["O", "4c", 0.1507, 0.1669, 0.7597]], "relaxed_in": "r²SCAN+U (U = 2.5 eV on Fe)", "starting_structure": "a calculated one from the Materials Project"}, "ground_state": {"method": "r²SCAN+U", "program": "our DFT code", "energy_above_hull_meV_per_atom": 7, "magnetic_order": "antiferromagnetic"}, "notes_on_the_results": {"notes": ["The remaining notes are on the crystal's structure and ground state.", "The electrons with a U may settle in several states, and this is the lowest that a search found in this cell."]}, "run_times": {"this_property": ["Our DFT code, r²SCAN+U single point with density of states, 2 runs (40 atoms, 45 k-points, 396-point k-mesh for the density of states, spin-polarised): 13 to 14 min each on 16 vCPUs (AMD EPYC).", "Of these, the runs added for the analysis of the shells (methods run: r²SCAN+U) used 3.5 vCPU-hours.", "Of these, the runs added for the analysis of the band edges (methods run: r²SCAN+U) used 3.6 vCPU-hours.", "A calculation may also rest on runs that weren't added for it."]}}